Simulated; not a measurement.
{"material": "amorphous TiO₂", "defect": "Ba in place of Ti", "method": "These results are calculated by density functional theory, in the hybrid HSE06 unless a key names another functional. The film is modelled by 6 periodic cells, with no surface, which were chosen from 8 for a low energy and a wide gap. First the learned potential PET-MAD-S 1.6 quenched them from the melt at about 50 K/ps, with springs to keep hot anions from pairing. r²SCAN then aged each by keeping whichever of over 100 local disturbances lowered it, and r²SCAN+rVV10 relaxed it to zero stress. Plain r²SCAN then relaxed its atoms once more. Each site is a random Ti atom of a cell. The film only relaxes about the defect, and isn't melted or annealed with it, so an impurity that was there during growth may be bonded otherwise. Our plane-wave PAW DFT code relaxed each charge at fixed volume and spin, first in r²SCAN (500 eV) from distorted starts and from the neighbouring charges' structures, and then in HSE06 (450 eV) from the best of those, at Γ. Spin–orbit coupling and zero-point motion are left out. Charged cells have Kumagai and Oba's correction, and vertical levels that of Gake et al., both in our own code, with the film's dielectric constants from perturbation theory in r²SCAN, at Γ in one to three of its cells.", "known_error": "In our tests, mostly on vacancies, H and main-group guests in oxides and nitrides, a site's thermodynamic level in HSE06 moved by 0.05 eV in VASP at the same structures (root mean square), by 0.2 in a cell four times as large, and by 0.2 with 60% more starts, which moved a mean of six sites by 0.1. Most hardly moved, and a few by 1 eV or more. Those starts moved HSE06's vertical levels by 0.4 eV, and formation energies in both HSE06 and r²SCAN by 0.2, apart from two sites in Si₃N₄. Where we compared them, HSE06's gaps of such cells lay from about 1.5 eV under measured ones (SiO₂ and AlN) to about 1 over (Nb₂O₅), so whether a level near an edge is in a real film's gap isn't settled.", "check_against_measurements": "In HSE06, eleven vertical levels in amorphous oxides were 0.9 eV from measured absorption, photoemission and detrapping energies (root mean square), which misses our bar of 0.6, though an absorption also has the attraction that these leave out. The error in a change was 1.2 eV, against 2.1 for predicting none. HSE06's thermodynamic levels in two silicate glasses failed against redox potentials in melts: under 80% of pairs were in order, and changes were worse than predicting none. A melt compensates each charge and these cells don't, and the errors follow the defect's charge, by about 1 eV for each unit.", "definitions": "A level is the Fermi level at which two relaxed charges are equal in energy, whatever barrier lies between them. A vertical level keeps the atoms of its first charge, and has no attraction between electron and hole. Each method's edges are its own highest filled and lowest empty levels of the same cell with nothing added. They can be tail states, and they and the film's own traps can lie on the miscoordinated atoms that a fast quench leaves. U is the level at which a charge gains an electron less that at which it loses one. It is given only at sites where every carrier is on or beside the defect, and the spin on the Ba changes in both steps with no bond between anions made or broken, so its mean needn't be the difference of the mean levels. A carrier counts as spread if under about half of it lies in a sphere of 15 atoms' volume. So small a cell can't hold a shallow, hydrogen-like state. A state with no unpaired electron is spin-restricted. Each method has its own state of each charge, which is the lowest that it found, except that one with a spread carrier has to be 0.7 eV lower to count, and one with a carrier trapped elsewhere 0.5 eV. Charges that weren't tried can be lower, as the film itself can trap further carriers. A bond is any contact within 0.45 Å of the covalent radii's sum that no third atom bridges at over 80°. Formation energies have the Fermi level at the method's own valence edge, and exchange atoms with bcc Ba and ω-Ti. They leave out what the glass itself gained, where undoing the defect shows a gain. If the Ba held all the change, its formal valence would be the charge plus 4. An atom's spin or share is that in its Voronoi cell.", "charges_tried": ["0", "−1", "−2"], "site": "3 of 6", "place_angstrom": [3.83, 9.94, 8.34], "bonds_of_the_Ti_that_was_there_in_r2scan": "O at 1.86, O at 1.87, O at 1.92, O at 1.93, O at 1.99 Å", "the_host_cells_atoms_by_number_of_bonds_in_r2scan": {"O": {"2": 15, "3": 51, "4": 6}, "Ti": {"5": 11, "6": 23, "7": 2}}, "structure_before_relaxing_made_from_the_r2scan_host": {"lattice_angstrom": [[10.487, 0.106, 0.014], [0.114, 10.981, 0.241], [0.017, 0.239, 10.713]], "positions_angstrom": {"O1": [6.76, 10.45, 10.22], "O2": [5.53, 4.83, 2.28], "O3": [4.77, 5.55, 10.15], "O4": [4.25, 8.07, 8.54], "O5": [6.57, 1.28, 1.33], "O6": [2.35, 3.66, 6.35], "O7": [2.44, 10.53, 4.53], "O8": [7.01, 5.62, 9.1], "O9": [0.89, 9.74, 0.11], "O10": [2.96, 9.18, 2.09], "O11": [5.14, 6.14, 7.32], "O12": [2.54, 11.28, 7.85], "O13": [1.26, 11.02, 2.43], "O14": [10.51, 5.24, 1.99], "O15": [5.25, 8.4, 5.93], "O16": [8.03, 5.24, 6.68], "O17": [10.33, 3.77, 10.89], "O18": [1.51, 1.32, -0.18], "O19": [10.34, 4.93, 7.31], "O20": [3.52, 6.74, 1.22], "O21": [10.3, 7.32, 6.8], "O22": [0.78, 2.41, 7.95], "O23": [7.03, 9.34, 4.1], "O24": [3.74, 6.77, 4.85], "O25": [6.07, 3.58, 7.82], "O26": [4.7, 3.18, 0.64], "O27": [0.74, 2.7, 3.22], "O28": [9.84, 6.08, 9.46], "O29": [2.83, 9.12, 6.83], "O30": [0.33, 7.08, 0.6], "O31": [8.21, 10.33, 1.95], "O32": [8.21, 3.77, 2.57], "O33": [4.35, 1.87, 6.59], "O34": [9.52, 1.55, 1.7], "O35": [2.28, 6.34, 6.64], "O36": [9.49, 0.78, 10.05], "O37": [1.32, 7.17, 3.48], "O38": [3.7, 0.89, 0.93], "O39": [1.83, 5.41, 9.43], "O40": [3.73, 10.24, 10.18], "O41": [3.15, 4.97, 3.31], "O42": [10.23, 10.97, 6.58], "O43": [1.46, 1.49, 5.5], "O44": [0.58, 9.13, 5.17], "O45": [6.75, 1.93, 5.93], "O46": [3.51, 2.12, 3.72], "O47": [2.32, 4.02, 0.86], "O48": [6.95, 8.31, 8.52], "O49": [8.75, 9.08, 10.48], "O50": [0.47, 4.95, 4.96], "O51": [6.54, 6.06, 4.81], "O52": [5.69, 9.83, 1.75], "O53": [7.14, 3.56, 0.11], "O54": [5.52, 7.39, 3.0], "O55": [8.14, 7.61, 2.1], "O56": [1.34, 7.93, 8.83], "O57": [5.59, 1.83, 9.49], "O58": [9.43, 2.62, 5.8], "O59": [5.1, 4.12, 5.14], "O60": [5.49, 11.17, 4.68], "O61": [5.88, 7.73, 0.26], "O62": [5.42, 10.62, 7.65], "O63": [3.34, 3.02, 9.01], "O64": [6.24, 2.22, 3.41], "O65": [7.73, 0.83, 7.91], "O66": [9.6, 9.26, 8.29], "O67": [8.37, 7.79, 5.57], "O68": [8.86, 3.25, 8.81], "O69": [8.22, 0.63, 4.18], "O70": [10.38, 9.05, 2.5], "O71": [9.11, 6.4, 3.88], "O72": [7.87, 10.01, 6.6], "Ti73": [10.1, 7.09, 2.41], "Ti74": [6.88, 0.27, 3.06], "Ti75": [0.61, 5.41, 10.81], "Ti76": [2.98, 2.71, 10.76], "Ti77": [8.49, 1.1, 5.98], "Ti78": [5.48, 0.38, 0.22], "Ti79": [4.95, 5.67, 3.89], "Ti80": [7.42, 7.51, 3.91], "Ti81": [9.43, 6.11, 5.74], "Ti82": [3.8, 7.49, 6.71], "Ti83": [4.58, 8.16, 1.65], "Ti84": [1.9, 1.37, 3.67], "Ti85": [1.07, 6.27, 8.04], "Ti86": [7.85, 9.9, 8.75], "Ti87": [0.51, 3.39, 6.18], "Ti88": [2.47, 10.56, 0.81], "Ti89": [1.44, 9.22, 3.44], "Ti90": [6.04, 1.59, 7.64], "Ti91": [1.59, 10.61, 6.23], "Ti92": [5.01, 2.14, 4.78], "Ti93": [0.11, 8.61, 9.93], "Ti94": [6.15, 4.94, 6.49], "Ti95": [5.8, 7.1, 9.22], "Ti96": [2.7, 2.28, 7.46], "Ti97": [3.92, 4.97, 1.14], "Ti98": [9.79, -0.08, 1.13], "Ti99": [6.17, 9.84, 5.77], "Ti100": [9.58, 9.05, 6.4], "Ti101": [9.91, 3.35, 2.09], "Ti102": [5.78, 3.96, 9.72], "Ti103": [6.61, 3.27, 1.87], "Ti104": [2.11, 5.84, 4.5], "Ti105": [8.69, 4.97, 8.52], "Ti106": [7.34, 8.94, 0.95], "Ti107": [10.29, 2.3, 9.58], "Ba108": [3.83, 9.94, 8.34]}}, "gap_in_hse06_ev": 4.27, "gap_in_r2scan_ev": 3.01, "levels": [{"charges": "0/−1", "above_valence_edge_in_hse06_ev": 2.54, "below_conduction_edge_in_hse06_ev": 1.73, "above_valence_edge_in_r2scan_ev": 1.41, "notes_on_hse06": ["Here the spin changes on the atoms beside the Ba, and hardly on the Ba itself."]}, {"charges": "−1/−2", "above_valence_edge_in_hse06_ev": 1.11, "below_conduction_edge_in_hse06_ev": 3.16, "above_valence_edge_in_r2scan_ev": 0.51, "notes_on_hse06": ["Here the spin changes on the atoms beside the Ba, and hardly on the Ba itself."]}, {"charges": "0/−2", "above_valence_edge_in_hse06_ev": 1.82, "below_conduction_edge_in_hse06_ev": 2.45, "above_valence_edge_in_r2scan_ev": 0.96}], "vertical_levels": [{"from_charge": "−1", "to_charge": "−2", "above_valence_edge_in_hse06_ev": 2.77, "below_conduction_edge_in_hse06_ev": 1.5}], "states_in_hse06": [{"charge": "0", "unpaired_electrons": 0, "carriers": "on or beside the defect", "lowest_of_the_charges_tried_at_fermi_levels": "below 1.82 eV", "formation_energy_in_r2scan_ev": 4.47, "bonds_of_the_added_Ba": "O at 2.47, O at 2.55, O at 2.58, O at 2.60, O at 2.61, O at 2.75, O at 2.98, O at 3.08 Å", "new_bonds_between_anions": ["O12–O29 at 1.46 Å"], "other_minima": [{"uncorrected_energy_over_this_in_hse06_ev": 0.4, "unpaired_electrons": 0}, {"uncorrected_energy_over_this_in_hse06_ev": 0.45, "unpaired_electrons": 0}], "unpaired_electrons_tried_in_either_method": [0, 2], "starts": {"HSE06": 3, "r²SCAN": 29}, "largest_force_ev_per_angstrom": 0.019, "relaxed_positions_of_atoms_that_moved_over_0.15_angstrom": {"O1": [6.9, 10.58, 10.37], "O3": [5.01, 5.71, 10.32], "O4": [5.34, 7.42, 8.21], "O5": [6.37, 1.2, 1.37], "O6": [2.45, 4.3, 5.69], "O7": [2.16, 10.58, 4.58], "O8": [7.24, 5.52, 9.2], "O9": [1.25, 9.82, 0.05], "O10": [2.96, 9.15, 2.54], "O11": [4.73, 5.02, 7.06], "O12": [1.96, 11.08, 7.67], "O15": [4.87, 8.6, 6.0], "O17": [10.12, 4.08, 10.81], "O18": [1.45, 1.78, -0.62], "O19": [10.44, 5.04, 7.19], "O20": [3.61, 6.83, 1.34], "O21": [10.48, 7.4, 6.71], "O22": [1.59, 2.91, 7.51], "O23": [7.15, 9.33, 4.36], "O24": [3.6, 6.5, 4.84], "O25": [6.3, 3.44, 8.08], "O27": [0.78, 2.72, 2.86], "O28": [9.9, 6.21, 9.33], "O29": [1.63, 9.7, 7.33], "O31": [8.35, 10.55, 2.15], "O32": [8.18, 3.58, 2.51], "O33": [4.24, 2.22, 6.59], "O34": [9.69, 1.67, 1.06], "O35": [2.79, 6.87, 7.18], "O36": [9.45, 0.59, 9.72], "O37": [1.16, 7.17, 3.63], "O38": [3.46, 0.97, 0.9], "O39": [1.72, 5.22, 9.2], "O40": [4.11, 9.87, 11.1], "O41": [3.22, 4.88, 3.05], "O42": [9.75, 11.08, 6.66], "O43": [1.15, 1.72, 5.21], "O44": [0.13, 9.31, 5.11], "O45": [6.66, 2.34, 5.99], "O47": [2.36, 4.17, 0.68], "O48": [7.57, 8.41, 9.61], "O49": [9.18, 9.48, 10.94], "O50": [0.33, 4.95, 4.79], "O51": [6.18, 6.17, 5.26], "O52": [5.97, 9.79, 2.01], "O53": [7.09, 3.32, 0.08], "O54": [5.6, 7.37, 3.2], "O55": [8.16, 7.76, 2.23], "O56": [1.55, 7.82, 9.18], "O57": [5.11, 1.35, 9.44], "O58": [9.41, 2.86, 5.83], "O59": [5.26, 3.98, 4.79], "O61": [5.94, 7.7, 0.6], "O62": [5.42, 10.88, 7.34], "O63": [3.8, 3.52, 9.07], "O65": [7.61, 0.95, 7.87], "O66": [9.74, 9.21, 8.49], "O67": [8.33, 7.67, 5.78], "O68": [9.2, 3.17, 8.65], "O69": [8.12, 0.77, 4.31], "O71": [8.93, 6.38, 3.93], "O72": [7.68, 9.64, 7.15], "Ti75": [0.62, 5.52, 10.69], "Ti76": [3.01, 2.85, 10.58], "Ti77": [8.39, 1.46, 5.98], "Ti78": [5.32, 0.2, 0.32], "Ti80": [7.36, 7.58, 4.03], "Ti82": [4.47, 6.84, 6.59], "Ti83": [4.59, 8.25, 1.83], "Ti84": [1.81, 1.39, 3.52], "Ti85": [1.2, 6.45, 8.01], "Ti86": [8.26, 10.28, 9.04], "Ti87": [0.66, 3.46, 6.04], "Ti88": [2.56, 10.4, 1.2], "Ti89": [1.27, 9.13, 3.62], "Ti90": [5.88, 1.53, 7.76], "Ti91": [1.04, 10.88, 6.06], "Ti92": [4.96, 2.02, 4.71], "Ti93": [0.28, 8.69, 10.05], "Ti94": [6.32, 4.33, 6.34], "Ti95": [6.34, 7.07, 9.61], "Ti96": [3.25, 3.55, 7.26], "Ti98": [9.76, -0.26, 1.08], "Ti99": [6.11, 9.83, 6.0], "Ti100": [9.41, 9.02, 6.59], "Ti101": [9.86, 3.46, 1.94], "Ti103": [6.52, 3.17, 1.8], "Ti104": [2.1, 5.55, 4.27], "Ti105": [8.9, 4.88, 8.45], "Ti107": [10.14, 2.25, 9.96], "Ba108": [3.71, 9.43, 8.62]}}, {"charge": "−1", "unpaired_electrons": 1, "carriers": "on or beside the defect", "formation_energy_in_r2scan_ev": 5.88, "correction_included_in_hse06_ev": -0.17, "bonds_of_the_added_Ba": "O at 2.43, O at 2.46, O at 2.51, O at 2.67, O at 2.70, O at 2.72, O at 2.94 Å", "atoms_with_most_spin": [{"atom": "O4", "spin": 0.68, "from_the_added_atom_angstrom": 2.5, "bonds": "Ti at 2.00, Ti at 2.08, Ba at 2.46 Å"}, {"atom": "O11", "spin": 0.25, "from_the_added_atom_angstrom": 4.3, "bonds": "Ti at 1.75, Ti at 2.06, Ti at 2.48 Å"}], "other_minima": [{"uncorrected_energy_over_this_in_hse06_ev": 0.1, "unpaired_electrons": 1}, {"uncorrected_energy_over_this_in_hse06_ev": 0.16, "unpaired_electrons": 1, "carriers": "some trapped elsewhere in the film"}], "unpaired_electrons_tried_in_either_method": [1], "starts": {"HSE06": 5, "r²SCAN": 21}, "largest_force_ev_per_angstrom": 0.024, "relaxed_positions_of_atoms_that_moved_over_0.15_angstrom": {"O1": [6.98, 10.54, 10.33], "O2": [5.55, 4.98, 2.19], "O3": [4.9, 5.52, 10.06], "O4": [4.25, 7.6, 8.32], "O5": [6.34, 1.26, 1.65], "O7": [2.23, 10.68, 4.29], "O8": [7.43, 6.0, 9.29], "O9": [1.11, 9.56, 0.0], "O10": [2.9, 9.17, 2.31], "O11": [5.51, 6.33, 7.41], "O12": [2.35, 11.5, 7.39], "O13": [0.85, 10.8, 2.27], "O14": [10.08, 5.15, 1.54], "O17": [11.09, 3.59, 10.7], "O18": [1.66, 1.03, -0.5], "O20": [3.66, 6.89, 1.22], "O21": [10.44, 7.32, 6.63], "O23": [7.18, 9.31, 4.18], "O24": [3.72, 6.88, 4.66], "O25": [6.08, 3.67, 7.97], "O26": [4.38, 3.15, 0.71], "O27": [0.64, 2.7, 2.81], "O28": [10.08, 6.25, 9.38], "O29": [2.65, 9.06, 6.4], "O30": [0.7, 6.99, 0.62], "O32": [8.22, 3.39, 2.37], "O33": [4.35, 2.03, 6.81], "O34": [9.63, 1.53, 0.81], "O35": [2.37, 6.23, 6.5], "O36": [9.54, 0.4, 9.58], "O37": [1.19, 7.02, 3.48], "O38": [2.77, 1.37, 1.64], "O39": [1.99, 5.4, 9.24], "O40": [4.09, 10.65, 11.11], "O41": [3.18, 4.86, 3.49], "O43": [1.0, 1.61, 5.13], "O44": [0.35, 9.22, 4.99], "O46": [3.39, 2.16, 4.13], "O47": [2.36, 4.49, 0.95], "O48": [7.0, 8.61, 8.68], "O49": [8.99, 9.13, 10.65], "O52": [5.96, 9.76, 1.91], "O53": [6.81, 3.46, 0.05], "O56": [1.49, 7.94, 8.72], "O57": [5.48, 1.67, 9.52], "O58": [9.25, 2.73, 5.97], "O59": [4.95, 4.3, 5.4], "O60": [5.62, 11.28, 4.63], "O62": [5.57, 10.79, 7.5], "O63": [3.28, 3.04, 9.22], "O64": [5.94, 2.86, 3.57], "O66": [9.65, 9.1, 8.28], "O68": [9.0, 3.42, 9.19], "O70": [10.32, 8.77, 2.31], "Ti73": [10.05, 6.9, 2.37], "Ti74": [6.99, 0.0, 3.1], "Ti75": [0.88, 5.48, 10.74], "Ti76": [2.56, 2.91, 10.93], "Ti78": [5.62, 0.28, 0.27], "Ti82": [3.7, 7.69, 6.4], "Ti83": [4.57, 8.31, 1.82], "Ti84": [1.92, 1.48, 3.48], "Ti85": [1.19, 6.24, 7.93], "Ti86": [8.17, 10.13, 8.79], "Ti88": [2.33, 10.77, 1.07], "Ti89": [1.24, 9.11, 3.35], "Ti91": [1.42, 10.8, 5.99], "Ti92": [5.02, 2.23, 4.91], "Ti93": [0.25, 8.41, 9.92], "Ti95": [6.09, 7.18, 9.19], "Ti96": [2.67, 2.32, 7.6], "Ti97": [4.11, 5.15, 0.98], "Ti98": [9.74, -0.38, 0.75], "Ti99": [6.15, 9.99, 5.93], "Ti101": [9.9, 3.19, 1.68], "Ti102": [5.41, 3.68, 9.76], "Ti105": [8.84, 5.07, 8.58], "Ti107": [10.27, 2.11, 9.56], "Ba108": [3.39, 9.85, 8.83]}}, {"charge": "−2", "unpaired_electrons": 0, "lowest_of_the_charges_tried_at_fermi_levels": "above 1.82 eV", "formation_energy_in_r2scan_ev": 6.39, "correction_included_in_hse06_ev": -0.27, "bonds_of_the_added_Ba": "O at 2.39, O at 2.42, O at 2.51, O at 2.66, O at 2.70, O at 2.81, O at 2.88, O at 3.15 Å", "other_minima": [{"uncorrected_energy_over_this_in_hse06_ev": 0.06, "unpaired_electrons": 0}, {"uncorrected_energy_over_this_in_hse06_ev": 0.28, "unpaired_electrons": 0}], "unpaired_electrons_tried_in_either_method": [0, 2], "starts": {"HSE06": 3, "r²SCAN": 14}, "largest_force_ev_per_angstrom": 0.041, "relaxed_positions_of_atoms_that_moved_over_0.15_angstrom": {"O1": [6.96, 10.52, 10.31], "O2": [5.52, 4.96, 2.18], "O3": [4.87, 5.52, 10.02], "O4": [4.28, 7.82, 8.39], "O5": [6.35, 1.25, 1.61], "O7": [2.24, 10.68, 4.28], "O8": [7.36, 5.98, 9.19], "O9": [1.06, 9.56, 0.03], "O10": [2.88, 9.16, 2.32], "O11": [5.52, 6.21, 7.28], "O12": [2.35, 11.55, 7.35], "O13": [0.83, 10.81, 2.28], "O14": [10.07, 5.15, 1.54], "O17": [11.09, 3.59, 10.71], "O18": [1.67, 1.02, -0.5], "O20": [3.65, 6.89, 1.2], "O21": [10.45, 7.33, 6.64], "O23": [7.18, 9.3, 4.17], "O26": [4.38, 3.14, 0.69], "O27": [0.61, 2.71, 2.82], "O28": [10.05, 6.27, 9.41], "O29": [2.68, 9.08, 6.45], "O30": [0.71, 6.99, 0.64], "O32": [8.2, 3.42, 2.34], "O33": [4.35, 2.03, 6.79], "O34": [9.62, 1.54, 0.81], "O35": [2.39, 6.26, 6.57], "O36": [9.54, 0.42, 9.59], "O37": [1.21, 7.03, 3.5], "O38": [2.75, 1.39, 1.66], "O39": [1.98, 5.42, 9.27], "O40": [4.08, 10.65, 11.17], "O41": [3.15, 4.89, 3.49], "O43": [0.99, 1.61, 5.13], "O44": [0.37, 9.2, 5.0], "O46": [3.39, 2.17, 4.12], "O47": [2.36, 4.48, 0.96], "O48": [6.98, 8.59, 8.63], "O49": [8.97, 9.12, 10.63], "O52": [5.97, 9.74, 1.91], "O53": [6.79, 3.46, 0.02], "O57": [5.45, 1.65, 9.51], "O58": [9.25, 2.72, 5.97], "O59": [4.97, 4.24, 5.32], "O60": [5.61, 11.25, 4.61], "O62": [5.56, 10.78, 7.49], "O63": [3.28, 3.06, 9.2], "O64": [5.97, 2.77, 3.53], "O66": [9.63, 9.1, 8.28], "O68": [8.98, 3.43, 9.2], "O70": [10.3, 8.76, 2.33], "Ti73": [10.06, 6.9, 2.39], "Ti74": [6.98, 0.0, 3.09], "Ti75": [0.87, 5.48, 10.74], "Ti76": [2.56, 2.91, 10.93], "Ti78": [5.61, 0.27, 0.26], "Ti82": [3.77, 7.69, 6.59], "Ti83": [4.56, 8.32, 1.8], "Ti84": [1.89, 1.49, 3.5], "Ti86": [8.12, 10.09, 8.77], "Ti88": [2.32, 10.79, 1.11], "Ti89": [1.24, 9.1, 3.35], "Ti91": [1.45, 10.77, 5.98], "Ti93": [0.22, 8.39, 9.94], "Ti95": [5.93, 7.21, 9.08], "Ti97": [4.1, 5.15, 0.96], "Ti98": [9.73, -0.37, 0.73], "Ti99": [6.13, 9.98, 5.92], "Ti101": [9.89, 3.2, 1.68], "Ti102": [5.41, 3.69, 9.72], "Ti105": [8.79, 5.11, 8.6], "Ti106": [7.35, 8.79, 0.93], "Ti107": [10.24, 2.14, 9.56], "Ba108": [3.28, 9.94, 8.9]}}]}